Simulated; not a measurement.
{"formula": "Na2AuAs", "space_group": "Cmcm", "property": "Seebeck coefficient against doping and temperature", "of": {"carriers": "holes"}, "method": {"name": "Boltzmann equation at a constant relaxation time, on HSE06's bands with spin–orbit coupling, as our own script fitted them to its levels and r²SCAN's", "program": "Our DFT code and BoltzTraP2 26.3.1", "known_error": "In our tests on 16 doped crystals with gaps under 1 eV in r²SCAN, it missed 66 measured coefficients by 20 μV/K in the median, and nine in ten by under 70."}, "notes": ["BoltzTraP2 interpolated the bands from 551 k-points that symmetry leaves distinct, and misses further points near the edges by about 1 meV.", "Each mass is that of one parabolic band with as many holes and the same conductivity or Seebeck coefficient. Those are of the holes alone, and count the undoped crystal's own among them.", "The values without an axis are for grains of all orientations side by side.", "While one sign of carrier conducts, the coefficient depends on how the relaxation time changes with energy, and not on its length. The second set of values has scattering in proportion to the density of states, which in doped crystals missed measurements by more, nearly always falling short, and sometimes had the wrong sign.", "The highest power factor is sought among the dopings of 10¹⁷ to 10²¹ per cm³ that give the coefficient the carriers' own sign, and leave the Fermi level within 0.5 eV of the gap.", "Doping only moves the Fermi level in the static crystal's bands, which is crude at 10²¹ per cm³. Phonon drag and polarons are left out, and whether the crystal can be so doped or so heated isn't calculated.", "The remaining notes are on the crystal's structure and ground state.", "With spin–orbit coupling a gap in r²SCAN is usually too narrow, so it needn't be nearer the real one than the gap without."], "caution": "Some of these results are doubtful; see the notes after them.", "values": {"net_doping_per_cm3": [1e+18, 1e+19, 1e+20, 1e+21], "seebeck_coefficient_microvolt_per_K": {"300 K": [554, 357, 171, 35], "600 K": [617, 435, 240, 73], "900 K": [-3, 436, 285, 109]}, "seebeck_coefficient_with_scattering_by_density_of_states_microvolt_per_K": {"300 K": [477, 285, 124, 14], "600 K": [483, 384, 196, 37], "900 K": [-362, 216, 236, 61]}, "seebeck_coefficient_by_axis_microvolt_per_K": {"a": {"300 K": [510, 315, 138, 38], "600 K": [574, 409, 218, 85], "900 K": [-185, 387, 279, 127]}, "b": {"300 K": [554, 358, 173, 44], "600 K": [624, 446, 253, 105], "900 K": [-23, 464, 321, 166]}, "c": {"300 K": [558, 361, 173, 33], "600 K": [619, 436, 240, 69], "900 K": [21, 437, 282, 100]}}, "conductivity_over_relaxation_time_1e18_per_ohm_m_s": {"300 K": [0.076, 0.76, 7.2, 47], "600 K": [0.064, 0.63, 6.1, 44], "900 K": [0.21, 0.55, 5.1, 40]}, "conductivity_over_relaxation_time_by_axis_1e18_per_ohm_m_s": {"a": {"300 K": [0.021, 0.2, 1.6, 7.0], "600 K": [0.013, 0.13, 1.1, 7.1], "900 K": [0.061, 0.11, 0.92, 6.9]}, "b": {"300 K": [0.018, 0.18, 1.7, 12], "600 K": [0.016, 0.15, 1.5, 12], "900 K": [0.061, 0.15, 1.4, 13]}, "c": {"300 K": [0.19, 1.9, 18, 120], "600 K": [0.16, 1.6, 16, 110], "900 K": [0.51, 1.4, 13, 99]}}, "undoped_seebeck_coefficient_microvolt_per_K": {"600 K": -213, "900 K": -178}, "undoped_seebeck_coefficient_with_scattering_by_density_of_states_microvolt_per_K": {"600 K": -561, "900 K": -393}, "undoped_seebeck_coefficient_by_axis_microvolt_per_K": {"a": {"600 K": -415, "900 K": -305}, "b": {"600 K": -268, "900 K": -201}, "c": {"600 K": -178, "900 K": -158}}, "undoped_conductivity_over_relaxation_time_1e18_per_ohm_m_s": {"600 K": 0.014, "900 K": 0.23}, "undoped_conductivity_over_relaxation_time_by_axis_1e18_per_ohm_m_s": {"a": {"600 K": 0.0048, "900 K": 0.074}, "b": {"600 K": 0.0038, "900 K": 0.068}, "c": {"600 K": 0.033, "900 K": 0.55}}, "undoped_carriers_of_each_sign_per_cm3": {"600 K": 6.9e+16, "900 K": 1.3e+18}, "fermi_level_below_the_valence_band_top_eV": {"300 K": [-0.09, -0.03, 0.04, 0.21], "600 K": [-0.25, -0.13, -0.01, 0.2], "900 K": [-0.39, -0.26, -0.07, 0.17]}, "conductivity_mass_in_electron_masses": {"300 K": [0.37, 0.37, 0.39, 0.6], "600 K": [0.45, 0.45, 0.47, 0.64], "900 K": [0.54, 0.54, 0.55, 0.71]}, "seebeck_mass_in_electron_masses": {"300 K": [1.6, 1.6, 1.6, 1.2], "600 K": [1.5, 1.5, 1.5, 1.3], "900 K": [1.4, 1.4, 1.4, 1.3]}, "highest_power_factor_over_relaxation_time_1e10_W_per_m_K2_s": {"300 K": 21, "600 K": 40, "900 K": 56}, "doping_at_that_power_factor_per_cm3": {"300 K": 1e+20, "600 K": 2e+20, "900 K": 4e+20}, "seebeck_coefficient_at_that_power_factor_microvolt_per_K": {"300 K": 159, "600 K": 172, "900 K": 174}, "gap_of_these_bands_eV": 0.69}, "structure": {"cell": {"a": 8.792, "b": 7.092, "c": 5.755}, "sites": [["Na", "8g", 0.1792, 0.3464, 0.25], ["Au", "4a", 0, 0, 0], ["As", "4c", 0, 0.71, 0.25]], "relaxed_in": "r²SCAN", "starting_structure": "a calculated one from the Materials Project"}, "ground_state": {"method": "r²SCAN", "program": "our DFT code", "energy_above_hull_meV_per_atom": 0, "magnetic_order": "none"}, "repeats": [{"of": "Boltzmann transport at a constant relaxation time", "report": ["VASP repeated HSE06, without spin–orbit coupling and on a coarser k-mesh, at 32 of the fit's k-points, chiefly those near the carriers' band edges. Its levels near the edges there differ from our DFT code's by up to 17 meV, and the fit was made again with those differences added. What the finer mesh and the coupling do to the bands is still our DFT code's, and is unchecked. The interpolation, the sums and what is assumed of the scattering are the same for both codes.", "The bands then have a gap of 0.70 eV.", "At the same dopings, the Seebeck coefficients in μV/K are 558, 362, 177 and 34 at 300 K; 626, 440, 244 and 74 at 600 K; 14, 448, 288 and 111 at 900 K.", "Undoped, the coefficient is −234 at 600 K; −191 at 900 K.", "The doped conductivities over the relaxation time, in 10¹⁸/(Ω m s), are 0.069, 0.69, 6.8 and 46 at 300 K; 0.06, 0.6, 5.8 and 43 at 600 K; 0.18, 0.53, 4.9 and 38 at 900 K."], "run_times": {"this_calculation": ["Our DFT code, HSE06 single point with band energies, 6 runs (8 atoms, 3×3×3 k-mesh): from 8 s to 22 s (both of those: bands at 5 k-points) on 16 vCPUs (Intel Xeon), summing to 76 s.", "BoltzTraP2, band interpolation and Boltzmann transport (8 atoms, 6 bands, 551 irreducible k-points): 17 s on 4 vCPUs (AMD EPYC).", "BoltzTraP2, band interpolation and search for valleys (8 atoms, 6 bands, 551 irreducible k-points): 16 s on 4 vCPUs (AMD EPYC)."]}}], "notes_on_the_results": {"notes": ["The bands are r²SCAN's, corrected by a fit to HSE06's own levels at 38 k-points. Near the edges the fit misses a point that is left out of it by about 3 meV, on average.", "The bands have a gap of 0.69 eV, against a gap of 0.44 eV in r²SCAN with spin–orbit coupling. HSE06 was made self-consistent on a thin k-mesh, which can widen a narrow gap by about 0.05 eV.", "Within 0.3 eV of their top, the valence bands have maxima at the zone-boundary point k = (1, 0, 0) (one valley), at a point near k = (0.01, 0.57, 0) (2 valleys, 0.01 eV lower) and at a point near k = (0, 0.78, 0) (2 valleys, 0.26 eV lower). Here k is in the reciprocal axes of the conventional cell. Valleys with a barrier of under 15 meV between them count as one.", "The undoped crystal's own electrons and holes change the coefficient by 10 μV/K or more up to 10¹⁸ per cm³ at 600 K and up to 10¹⁹ at 900 K, and the second set's often at heavier doping and lower temperature too. Those values, of which some even have their sign reversed, hang on the gap, and on giving electrons and holes the same relaxation time.", "The undoped values hang on the gap, and the coefficient above all on the assumption that electrons and holes have the same relaxation time. At 600 K they hold only for a perfect crystal, since a real one's defects can outnumber so few carriers. At 300 K the gap is too wide for the sums to give them.", "The remaining notes are on the crystal's structure and ground state.", "At its size, the gap in r²SCAN is typically 20 to 40% too narrow, by our tests, and can be under half the real one."]}, "run_times": {"this_property": ["Our DFT code, r²SCAN+SOC single point with band energies, 10 runs (8 atoms, 96 k-points): from 8 s (bands at 8 k-points) to 49 s (bands at 107 k-points) on 16 vCPUs, summing to 3.6 min.", "Our DFT code, HSE06+SOC single point with band energies, 2 runs (8 atoms, 3×3×3 k-mesh, light settings): 69 s (bands at 12 k-points) and 73 s (bands at 18 k-points) on 16 vCPUs (Intel Xeon).", "BoltzTraP2, band interpolation and Boltzmann transport (8 atoms, 6 bands, 551 irreducible k-points): 28 s on 4 vCPUs (Intel Xeon).", "BoltzTraP2, band interpolation and search for valleys (8 atoms, 6 bands, 551 irreducible k-points): 29 s on 4 vCPUs (Intel Xeon)."]}}